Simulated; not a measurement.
{"formula": "Bi2FeO6", "space_group": "P321", "property": "lattice thermal conductivity", "of": {"temperature_K": 300}, "method": {"name": "harmonic phonons by finite displacements in r²SCAN+U", "program": "Our DFT code for the forces and phonopy 4.13 for the interpolation, with our own scripts for the force constants and sums", "known_error": "In our tests of r²SCAN, 11 of 136 crystals with a measured structure had an imaginary mode, and in 7 crystals whose lowest mode was at 20i to 73i cm⁻¹, VASP's lay within 9 cm⁻¹ of it."}, "notes": ["The electrons are smeared by 0.15 eV, which weakens any anomaly that comes from the Fermi surface.", "r²SCAN can invent an imaginary mode in a magnetic metal: in our test it gave a stable ferromagnet (hcp Co) a large one, in two programs.", "The k-points can move a metal's low modes far: in our tests a denser mesh raised one by half in one metal, and made a large imaginary one real in another.", "The vibrations are calculated without spin–orbit coupling, which can shift them with such heavy atoms.", "The remaining notes are on the crystal's structure and ground state.", "r²SCAN+U can choose the wrong magnetic order, or give one to a crystal that really has none."], "caution": "Some of these results are doubtful; see the notes after them.", "values": {"conductivity_W_per_m_K": null}, "structure": {"cell": {"a": 9.051, "c": 4.916}, "sites": [["Bi", "3e", 0.3702, 0, 0], ["Bi", "3f", 0.7042, 0, 0.5], ["Fe", "1a", 0, 0, 0], ["Fe", "2d", "1/3", "2/3", 0.4981], ["O", "6g", 0.0905, 0.2102, 0.2288], ["O", "6g", 0.1237, 0.5904, 0.2757], ["O", "6g", 0.2256, 0.4521, 0.724]], "relaxed_in": "r²SCAN+U (U = 2.5 eV on Fe)", "starting_structure": "a calculated one from the Alexandria database"}, "ground_state": {"method": "r²SCAN+U", "program": "our DFT code", "energy_above_hull_meV_per_atom": 42, "magnetic_order": "ferromagnetic"}, "notes_on_the_results": {"notes": ["No conductivity was calculated, since the Boltzmann equation needs every phonon to be real.", "The imaginary modes weren't calculated again with more k-points, although too few can make one where the bands are steep.", "There are imaginary modes at 2 of the 4 wavevectors that were calculated. The lowest calculated mode is 126i cm⁻¹ at L. It has 75% of its kinetic energy on O and 18% on Bi. O moves furthest. So the crystal, as calculated, would distort at 0 K, unless zero-point motion prevents it. Heat can make such a structure stable, which harmonic phonons can't show.", "The remaining notes are on the crystal's structure and ground state.", "The crystal comes out as a metal with its U, which suits insulators: a U favours moments, and an order of charges or orbitals that would open a gap can be missed."]}, "run_times": {"this_property": ["Our DFT code, r²SCAN+U single point, 128 runs (spin-polarised): from 40 s (27 atoms, 128 k-points) to 7.1 min (54 atoms, 64 k-points) on 16 vCPUs (AMD EPYC), summing to 8.3 h.", "phonopy, phonon spectrum and thermal properties from given force constants (27 atoms): 4 s on 4 vCPUs (AMD EPYC).", "phonopy, phonon density of states from given force constants (27 atoms): 3 s on 4 vCPUs (AMD EPYC).", "Together these used 133 vCPU-hours."]}}